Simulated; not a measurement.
{"formula": "CaY2InO", "space_group": "P4/mmm", "property": "Bader charges", "method": {"name": "r²SCAN, with Bader's analysis of the density", "program": "our DFT code", "known_error": "In our tests on over 100 crystals, our DFT code's and VASP's mean charges of an element differed by 0.01 e in the median, and by about 0.3 e at most, in perchlorates, where our DFT code's match a calculation with all the electrons."}, "notes": ["A Bader charge is not an oxidation state: in a salt it's usually smaller, and in an alloy it also counts how the atoms share the space.", "Our own script averages the atoms' charges, and gives any maximum of the density on a bond between two like atoms of a non-metal or metalloid to those atoms.", "Electrons between the atoms, as in an electride, count as an atom's unless the density has a maximum there."], "values": {"mean_charges_e": {"Ca": 1.26, "Y": 1.39, "In": -2.45, "O": -1.59}, "mean_basin_volumes_Å3": {"Ca": 14.0, "Y": 18.5, "In": 44.9, "O": 13.9}}, "structure": {"cell": {"a": 4.788, "c": 4.788}, "sites": [["Ca", "1a", 0, 0, 0], ["Y", "2e", 0, 0.5, 0.5], ["In", "1c", 0.5, 0.5, 0], ["O", "1b", 0, 0, 0.5]], "relaxed_in": "r²SCAN", "starting_structure": "a calculated one from the Alexandria database"}, "ground_state": {"method": "r²SCAN", "program": "our DFT code", "energy_above_hull_meV_per_atom": 15, "magnetic_order": "none"}, "run_times": {"this_property": ["Our DFT code, r²SCAN single point with Bader charges (5 atoms, 864 k-points): 12 s on 4 vCPUs (AMD EPYC)."]}}